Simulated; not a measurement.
{"formula": "Co2VTe3", "space_group": "P2_1/m", "property": "magnetic ground state among collinear orders", "method": {"name": "r²SCAN+rVV10", "program": "dft", "known_error": "On metals of V to Ni other than oxides and halides in our tests, it told rightly whether a magnet has a net moment or is an antiferromagnet in 82 of 96, made strong magnets' net moments 14% too large on average, and gave moments to 13 of 22 that have no magnetic order. Its competing phases and elements may have used any of our builds. Put on one zero, their energies agreed within 0.13 meV per atom in nine of ten, but about one magnetic run in fifty ended in another state."}, "notes": ["The moments are spins alone, and a site's is that within a sphere whose radius is about 0.4 of its atom's shortest bond.", "A label such as Co1 counts that element's sites, in the structure's order.", "The values with spin–orbit coupling rest on a further run, with no atom moved and the spins started along c. All the others leave it out.", "Plain r²SCAN's moments in the antiferromagnetic metals that we tested were about right where the measured ones are large, but 1 to 2 μB too high where those are about 2 μB or less. Plain r²SCAN also gives moments, small or large, to many metals that have no magnetic order.", "r²SCAN puts the magnetic metals Cr, Fe and Co too low in energy beside many of their compounds, so this crystal's energy above the hull may be too high."], "caution": "Some of these results are doubtful; see the notes after them.", "structure": {"cell": {"a": 7.507, "b": 3.736, "c": 10.211, "beta": 109.07}, "sites": [["Co", "2e", 0.0294, 0.25, 0.4309], ["Co", "2e", 0.5836, 0.25, 0.0764], ["V", "2e", 0.1971, 0.25, 0.6963], ["Te", "2e", 0.5694, 0.25, 0.8236], ["Te", "2e", 0.7271, 0.25, 0.4966], ["Te", "2e", 0.9418, 0.25, 0.1697]], "relaxed_in": "r²SCAN+rVV10", "starting_structure": "a calculated one from the Alexandria database"}, "values": {"magnetic_order": "antiferromagnetic", "kind_of_order_is_decided_in_this_method": false, "net_moment_μB_per_formula_unit": 0.0, "site_moments_μB": {"Co1": [1.5, -1.5], "Co2": [1.8, -1.8], "V": [1.35, -1.35], "Te1": [0.03, -0.03], "Te2": [0.04, -0.04], "Te3": [0.06, -0.06]}, "with_spin_orbit": {"sizes_of_spin_moments_μB": {"Co": {"from": 1.5, "to": 1.8}, "V": 1.35}}, "without_it_on_the_same_k_points": {"sizes_of_spin_moments_μB": {"Co": {"from": 1.5, "to": 1.8}, "V": 1.35}}, "list_of_orders": [{"order": "the ground state's order (spins opposed in none of the Co1–Co1 pairs at 2.46 Å, none of the Co2–Co2 pairs at 2.49 Å, all of the Co1–V pairs at 2.58 Å, all of the Co2–V pairs at 3.01 Å and all of the Co1–Co2 pairs at 6.39 Å)", "energy_meV_per_magnetic_atom": -0.5}, {"order": "Co opposed to V (spins opposed in none of the Co1–Co1 pairs at 2.46 Å, none of the Co2–Co2 pairs at 2.49 Å, all of the Co1–V pairs at 2.58 Å, all of the Co2–V pairs at 3.01 Å and none of the Co1–Co2 pairs at 6.39 Å)", "energy_meV_per_magnetic_atom": 0}, {"order": "spins opposed in none of the Co1–Co1 pairs at 2.46 Å, all of the Co2–Co2 pairs at 2.49 Å, all of the Co1–V pairs at 2.58 Å, none of the Co2–V pairs at 3.01 Å and all of the Co1–Co2 pairs at 6.39 Å", "energy_meV_per_magnetic_atom": 34}, {"order": "spins opposed in all of the Co1–Co1 pairs at 2.46 Å, none of the Co2–Co2 pairs at 2.49 Å, 2/3 of the Co1–V pairs at 2.58 Å, all of the Co2–V pairs at 3.01 Å and none of the Co1–Co2 pairs at 6.39 Å (0.2 to 1.8 μB on Co)", "energy_meV_per_magnetic_atom": 66}]}, "ground_state": {"method": "r²SCAN+rVV10", "program": "dft", "energy_above_hull_meV_per_atom": 86}, "notes_on_the_results": {"notes": ["By their coarse meshes of k-points, the list's energies can be several meV off.", "The magnetic order is undecided, since the lowest states are too close to rank with confidence. One of them has a net moment of 2.0 μB per formula unit, and the values are for another. Spins are parallel out to 2.49 Å, and opposed in all of the Co1–V pairs at 2.58 Å and in all of the Co2–V pairs at 3.01 Å.", "This is the lowest state found from 48 collinear starts. The list's distances and energies, per Co or V atom, are from rougher runs with fewer k-points, on the structure relaxed from parallel spins. With the two compared states relaxed and with the full k-points, this state lies 0.7 meV per Co or V atom below the state that parallel spins led to. Some spins of a parallel start turned over by themselves, so there is no relaxed parallel state to compare with. The list leaves out further states, from +35 up."]}}